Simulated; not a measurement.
{"formula": "Ca3AsN", "space_group": "Pnma", "property": "point defect", "of": {"defect": "La on Ca's site", "site": ["Ca", "4c", 0.0062, 0.25, 0.0396]}, "method": {"name": "HSE06 supercell at one k-point, with the atoms held where r²SCAN left them after a search in PBEsol, and corrected for its size", "program": "VASP 6.6.1, with our DFT code for the band gap and the permittivities, and pydefect 0.10.1 for the correction"}, "notes": ["Only the nearest neighbours are listed, so longer bonds may be left out.", "The remaining notes are on the crystal's structure and ground state.", "The gap in r²SCAN is typically 20 to 30% too narrow, by our tests."], "caution": "Some of these results are doubtful; see the notes after them.", "structure": {"cell": {"a": 6.699, "b": 9.502, "c": 6.701}, "sites": [["Ca", "4c", 0.0062, 0.25, 0.0396], ["Ca", "8d", 0.2186, 0.0204, 0.7186], ["As", "4c", 0.4834, 0.25, -0.0019], ["N", "4a", 0, 0, 0]], "relaxed_in": "r²SCAN", "starting_structure": "a measured one from the Crystallography Open Database"}, "values": {"host_band_gap_eV": 1.7, "stable_charges": null, "transition_levels": [{"charges": "+1/0", "above_valence_band_eV": null, "below_conduction_band_eV": null}]}, "ground_state": {"method": "r²SCAN", "program": "our DFT code", "energy_above_hull_meV_per_atom": 0, "magnetic_order": "none"}, "notes_on_the_results": {"notes": ["Charges from +1 to −1 were calculated, in a supercell of 60 atoms whose images lie 9.5 Å apart. There, at one mean-value k-point, away from Γ, VASP relaxed ten defect structures with PBEsol, and then, with r²SCAN, the best at each charge that the defect held. A relaxation stops, often at its first step in the second functional, once it is predicted to gain under 4 meV more in the first or 8 meV in the second, and that gain is counted. One that runs out of steps may have up to 50 meV left. The size correction (after Kumagai and Oba) uses a static permittivity of 23 to 26 by axis. Of two sites it is on the one that is lowest at a charge of +1, by 0.02 eV in PBEsol. Its other charges were started only there, and on another site its levels may differ.", "VASP then ran HSE06 on three of the defect's structures and on the perfect cell, with the atoms held. Those are the states that were stable in r²SCAN or might become so, with any other spin that lay lowest in PBEsol but that neither of the two could hold, and the hybrid hasn't tested any other charge. The valence-band top is the perfect cell's highest level, moved by r²SCAN's step from its k-point to the true top, and the gap of 1.7 eV is HSE06's by our DFT code.", "The study in r²SCAN has these doubts. At a charge of 0 the electron settles on La, whose empty 4f levels r²SCAN puts too low, so that charge's energy and levels aren't settled. The hybrid ran only on its structures, so a level beside a charge of 0 isn't settled here either.", "As the Fermi level rises through the gap, the defect's charge seems to go from +1 to 0. (+1/0) isn't settled, and came out 1.66 eV above the valence-band top and 0.04 eV below the conduction-band bottom. No negative state was found to be stable in the gap (though the crossing (0/−1) lies only 0.23 eV inside the conduction band).", "Counting from the valence-band top, the study from r²SCAN's energies, in the same gap, has (+1/0) at 1.59 eV. Not all of that study's levels are settled.", "At a charge of +1, it has 2 N at 2.38 Å and 2 As at 3.10 to 3.19 Å, where Ca had 2 N at 2.39 Å and 2 As at 3.10 to 3.21 Å. At a charge of 0, with one unpaired electron and 38% of the atoms' spin on one La, it has 2 N at 2.40 Å and 2 As at 3.20 to 3.30 Å, where Ca had 2 N at 2.39 Å and 2 As at 3.10 to 3.21 Å.", "Where La has a partly filled d or f shell, its levels are less sure, since its structures and spins come from semilocal functionals, and a hybrid too can misplace such a shell. At a charge of −1 the extra electrons spread widely from each of the search's usual starting structures that settled in PBEsol, whose conduction band lies too low. So three distorted starting structures were relaxed again at a k-point where that band lies 0.46 eV higher. None gave a settled structure with those electrons localised in the gap. A DX centre isn't ruled out."], "on_the_method": {"known_error": "Twenty donors' levels were 0.13 eV from measured ones on average, but the eight deeper than 0.1 eV were 0.3 off and the worst 1.2."}}, "run_times": {"this_property": ["Our DFT code, r²SCAN single point (20 atoms, 24 k-points): 12 s on 4 vCPUs (Intel Xeon).", "Our DFT code, HSE06 single point (20 atoms, 32 k-points): 69 s on 32 vCPUs (Intel Xeon).", "Our DFT code, r²SCAN single point with band energies (20 atoms, 54 k-points, bands at 4 k-points): 23 s on 4 vCPUs (Intel Xeon).", "Our DFT code, r²SCAN DFPT Γ-point phonons, permittivity and Born charges with their ground state (20 atoms, 72 k-points, further k-points of its own for the field's response): 3.4 min on 16 vCPUs (AMD EPYC).", "pydefect, finite-size charge corrections, 12 runs: 2 to 3 s each on 4 vCPUs (AMD EPYC), summing to 28 s.", "Its runs, timed or not, include those on the perfect crystal, and the semilocal search for the defect's structures."]}}